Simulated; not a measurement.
{"formula": "In6SnTe10", "space_group": "C2", "property": "relaxed structure and formation energy", "method": {"name": "r²SCAN+rVV10", "program": "dft"}, "notes": ["A learned potential took the relaxation's first steps, and DFT finished it. No distortion of lower symmetry was looked for, except any that an order of spins or orbitals brings, so the crystal may be unstable against one.", "The values with spin–orbit coupling rest on a further run, with no atom moved. All the others leave it out.", "The hull is built from a list of measured and predicted phases of these elements, in the same method. Most of those were relaxed by a learned potential and then loosely by DFT, which in a few left the potential's cell as it was.", "A label such as In1 counts that element's sites, in the structure's order.", "The formation energy is relative to fcc In, grey Sn and trigonal Te.", "Our list of phases has no other structure of this formula, so none was compared.", "Without spin–orbit coupling, a narrow gap in r²SCAN+rVV10 of a compound of Sb, Te, Hg or Tl can be too wide as well as too narrow.", "With spin–orbit coupling a gap in r²SCAN+rVV10 is usually too narrow, so it needn't be nearer the real one than the gap without."], "caution": "Some of these results are doubtful; see the notes after them.", "values": {"formation_energy_eV_per_atom": -0.403, "energy_above_hull_meV_per_atom": 0, "cohesive_energy_eV_per_atom": 3.01, "band_gap_eV": 1.11, "gap_is_direct": false, "least_direct_gap_eV": 1.2, "density_g_per_cm3": 5.66, "volume_Å3_per_atom": 35.98, "magnetic_order": "none", "formation_energy_with_spin_orbit_eV_per_atom": -0.397, "band_gap_with_spin_orbit_eV": 1.0, "least_direct_gap_with_spin_orbit_eV": 1.09, "dimensions_of_bonding": 3, "is_polar": true, "nearest_neighbours_Å": {"In–Te": 2.75, "Sn–Te": 3.12}, "neighbours": {"In1, In2, In3, In4 and In5": "4 Te at 2.75 to 2.90 Å [InTe₄ tetrahedron, angles 94 to 125°]", "In6": "4 Te at 2.76 to 2.86 Å, 1 Sn at 3.69 Å and 1 In at 3.70 Å [InTe₄ tetrahedron, angles 98 to 114°]", "Sn": "6 Te at 3.12 to 3.58 Å and 2 In at 3.69 and 3.79 Å", "Te1 and Te2": "2 In at 2.78 to 2.80 Å (90 to 107° apart) and 2 Sn at 3.42 to 3.43 Å", "Te3": "2 In at 2.75 Å (89° apart)", "Te4": "2 In at 2.76 and 2.78 Å (91° apart) and 1 Sn at 3.58 Å", "Te5, Te10 and Te11": "2 In at 2.79 to 2.82 Å (91 to 109° apart) and 1 Sn at 3.12 to 3.16 Å", "Te6, Te7, Te8 and Te9": "3 In at 2.80 to 2.90 Å"}, "lowest_mixture_of_other_formulas": [{"formula": "In2Te3", "space_group": "Cc", "share_of_atoms": 0.882, "formation_energy_eV_per_atom": -0.42, "structure_is_from": "our own calculations"}, {"formula": "SnTe", "space_group": "Fm-3m", "share_of_atoms": 0.118, "formation_energy_eV_per_atom": -0.283, "structure_is_from": "the Materials Project"}], "energy_above_that_mixture_meV_per_atom": 0}, "structure": {"cell": {"a": 15.254, "b": 15.056, "c": 10.654, "beta": 90.38}, "sites": [["In", "4c", 0.0378, 0, 0.3295], ["In", "4c", 0.0424, 0.5184, 0.8251], ["In", "4c", 0.1388, 0.206, 0.5749], ["In", "4c", 0.2115, 0.5865, 0.1216], ["In", "4c", 0.2182, 0.8675, 0.1582], ["In", "4c", 0.2476, 0.6368, 0.7472], ["Sn", "4c", 0.1369, 0.3524, 0.2506], ["Te", "2a", 0, 0.3882, 0], ["Te", "2b", 0, 0.316, 0.5], ["Te", "4c", 0.0578, 0.8257, 0.2593], ["Te", "4c", 0.084, 0.1301, 0.1574], ["Te", "4c", 0.1042, 0.5492, 0.3296], ["Te", "4c", 0.1163, 0.6748, 0.9303], ["Te", "4c", 0.132, 0.0202, 0.5651], ["Te", "4c", 0.1625, 0.222, 0.8382], ["Te", "4c", 0.1821, 0.47, 0.666], ["Te", "4c", 0.2029, 0.9237, 0.9066], ["Te", "4c", 0.2214, 0.7718, 0.5695]], "relaxed_in": "r²SCAN+rVV10", "before_relaxation": {"source": "a guess, made by putting other elements into another crystal's structure, and relaxing or resizing it with learned potentials", "space_group": "C2", "cell": {"a": 15.54, "b": 15.2, "c": 10.76, "beta": 90.08}, "sites": [["In", "4c", 0.0402, 0, 0.3298], ["In", "4c", 0.0433, 0.5169, 0.8248], ["In", "4c", 0.1377, 0.2022, 0.5756], ["In", "4c", 0.209, 0.5854, 0.1224], ["In", "4c", 0.2216, 0.867, 0.1575], ["In", "4c", 0.246, 0.637, 0.7473], ["Sn", "4c", 0.1301, 0.3497, 0.2513], ["Te", "2a", 0, 0.3882, 0], ["Te", "2b", 0, 0.3102, 0.5], ["Te", "4c", 0.0601, 0.8292, 0.2488], ["Te", "4c", 0.0873, 0.1317, 0.1619], ["Te", "4c", 0.1015, 0.5473, 0.3267], ["Te", "4c", 0.1162, 0.672, 0.9301], ["Te", "4c", 0.1289, 0.0176, 0.5657], ["Te", "4c", 0.1654, 0.2185, 0.836], ["Te", "4c", 0.1828, 0.4705, 0.6673], ["Te", "4c", 0.2133, 0.9202, 0.9059], ["Te", "4c", 0.2285, 0.7722, 0.5717]]}}, "notes_on_the_results": {"notes": ["Through its 4 Te, each In shares edges with 0 to 1 In and 0 to 1 Sn, and corners with 4 to 6 In (In–Te–In 89 to 109°) and 0 to 1 Sn. Through its 6 Te, Sn shares edges with 4 In, and corners with 4 In and 2 Sn (Sn–Te–Sn 162°).", "The relaxed crystal is itself among the listed phases, one built by analogy with a form of PbIn₆Te₁₀.", "No moments survive from a start with parallel spins.", "The band gap is indirect, from a point near k = (0, 0.4, 0) to a point near k = (0.04, 0.53, 0.27). At their nearest, the two edges' k-points lie 0.17 Å⁻¹ apart. The least direct gap lies at a point near k = (0.07, 0.5, 0.18). Here k is in the reciprocal axes of the conventional cell.", "Its band edges weren't searched for again with spin–orbit coupling, so its gap with that may be too wide."], "on_the_method": {"known_error": "On compounds with a large volume per atom in our tests, it missed measured formation enthalpies by 0.06 eV per atom and volumes by 1.7% on average. Its competing phases and elements may have used any of our builds. Put on one zero, their energies agreed within 0.13 meV per atom in nine of ten, but about one magnetic run in fifty ended in another state."}}, "run_times": {"relaxation_and_ground_state": ["The learned potential PET-MAD, first guess at the structure, which DFT may not use (34 atoms): 16 s on 4 vCPUs (AMD EPYC).", "r²SCAN+rVV10 single point, 2 runs (34 atoms): 18 s (8 k-points) and 21 s (12 k-points, spin-polarised) on 16 vCPUs.", "r²SCAN+rVV10 relaxation, 2 runs (34 atoms): 29 s (32 k-points, 2 steps) and 52 s (12 k-points, 7 steps) on 16 vCPUs.", "r²SCAN+rVV10 single point with band energies, 5 runs (34 atoms, 12 k-points): from 29 s (bands at 15 k-points) to 2.2 min (bands at 30 k-points) on 16 vCPUs, summing to 6.3 min.", "r²SCAN+rVV10+SOC single point with band energies (34 atoms, 8 k-points, bands at 11 k-points): 1.7 min on 16 vCPUs (AMD EPYC).", "Together these used 2.7 vCPU-hours."]}}